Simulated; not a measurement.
{"formula": "Hf3Ag4", "space_group": "I4/mmm", "property": "magnetic ground state among collinear orders", "method": {"name": "r²SCAN", "program": "dft", "known_error": "On metals with no moment on V to Ni or in an f shell in our tests, it told rightly whether a magnet has a net moment or is an antiferromagnet in 4 of 7, gave moments to 7 of 18 that have no magnetic order, and made weak magnets' moments several times too large. Its competing phases and elements may have used any of our builds. Put on one zero, their energies agreed within 0.13 meV per atom in nine of ten, but about one magnetic run in fifty ended in another state."}, "notes": ["The moments are spins alone, and a site's is that within a sphere whose radius is about 0.4 of its atom's shortest bond.", "A label such as Hf1 counts that element's sites, in the structure's order.", "The values with spin–orbit coupling rest on a further run, with no atom moved and the spins started along c. All the others leave it out.", "r²SCAN can give a metal moments that are too large, or that the real one lacks, and can choose the wrong order."], "caution": "Some of these results are doubtful; see the notes after them.", "values": {"magnetic_order": "antiferromagnetic", "kind_of_order_is_decided_in_this_method": false, "net_moment_μB_per_formula_unit": 0.0, "site_moments_μB": {"Hf1": [0.2, -0.2]}, "with_spin_orbit": {"sizes_of_spin_moments_μB": {"Hf": {"from": 0.0, "to": 0.19}}}, "without_it_on_the_same_k_points": {"sizes_of_spin_moments_μB": {"Hf": {"from": 0.0, "to": 0.19}}}, "list_of_orders": [{"order": "parallel spins", "energy_meV_per_magnetic_atom": 0}, {"order": "the ground state's order (spins opposed in all of the Hf1–Hf1 pairs at 11.32 Å)", "energy_meV_per_magnetic_atom": 1.3}, {"order": "no moments", "energy_meV_per_magnetic_atom": 33}]}, "structure": {"cell": {"a": 3.462, "c": 22.101}, "sites": [["Hf", "2a", 0, 0, 0], ["Hf", "4e", 0, 0, 0.2916], ["Ag", "4e", 0, 0, 0.1363], ["Ag", "4e", 0, 0, 0.4299]], "relaxed_in": "r²SCAN", "starting_structure": "a calculated one, made by putting other elements into a structure from the Materials Project or the Crystallography Open Database and relaxing it with the learned potential PET-OMat"}, "ground_state": {"method": "r²SCAN", "program": "dft", "energy_above_hull_meV_per_atom": 27}, "notes_on_the_results": {"notes": ["By their coarse meshes of k-points, the list's energies can be several meV off.", "The magnetic order is undecided, since the lowest states are too close to rank with confidence. One of them has a net moment of 0.4 μB per formula unit, and the values are for another. Spins are parallel out to 10.95 Å, and opposed in all of the Hf1–Hf1 pairs at 11.32 Å and in all at 12.33 Å. The spins form alternating (001) layers, 11.1 Å apart.", "This is the lowest state found from five collinear starts. The list's distances and energies, per magnetic atom, are from rougher runs with fewer k-points, on the structure relaxed from parallel spins. With the full k-points, and relaxed only where that promised a gain, this state lies 0.8 meV per magnetic atom below parallel spins. Relaxing this order promised next to no gain, so its structure is the one to which the parallel start relaxed. The atoms that count as magnetic here are 1/3 of the Hf."]}}